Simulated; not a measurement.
{"formula": "CaCl2·2H2O", "space_group": "Pbcn", "property": "Bader charges", "method": {"name": "r²SCAN+rVV10, with Bader's analysis of the density", "program": "our DFT code", "known_error": "In our tests on over 100 crystals, our DFT code's and VASP's mean charges of an element differed by 0.01 e in the median, and by about 0.3 e at most, in perchlorates, where our DFT code's match a calculation with all the electrons."}, "notes": ["A Bader charge is not an oxidation state: in a salt it's usually smaller, and in an alloy it also counts how the atoms share the space.", "Our own script averages the atoms' charges, and gives any maximum of the density on a bond between two like atoms of a non-metal or metalloid to those atoms.", "The remaining notes are on the crystal's structure and ground state.", "A real form can lie above another if it is made at high pressure or temperature. DFT can also misrank two forms, as r²SCAN puts rutile above anatase, and hcp Co above bcc.", "The gap in r²SCAN+rVV10 is typically 20 to 30% too narrow, by our tests."], "caution": "The crystal's structure or ground state is in some doubt; see the notes after the results.", "values": {"mean_charges_e": {"Ca": 1.64, "O": -1.27, "H": 0.62, "Cl": -0.79}, "mean_basin_volumes_Å3": {"Ca": 12.8, "O": 19.9, "H": 2.1, "Cl": 32.7}}, "structure": {"cell": {"a": 5.85, "b": 7.326, "c": 11.83}, "sites": [["Ca", "4c", 0, 0.2389, 0.25], ["O", "8d", 0.2258, 0.2809, 0.611], ["H", "8d", 0.0795, 0.2172, 0.6123], ["H", "8d", 0.2695, 0.1508, 0.0405], ["Cl", "8d", 0.218, 0.0337, 0.8693]], "relaxed_in": "r²SCAN+rVV10", "starting_structure": "a measured one from the Crystallography Open Database"}, "ground_state": {"method": "r²SCAN+rVV10", "program": "our DFT code", "energy_above_hull_meV_per_atom": 18, "magnetic_order": "none"}, "notes_on_the_results": {"notes": ["The remaining notes are on the crystal's structure and ground state.", "The crystal lies 18 meV per atom above another structure of this formula, one built by analogy with a form of SrO₂H₄Cl₂, in space group C2/c."]}, "run_times": {"this_property": ["Our DFT code, r²SCAN+rVV10 single point with Bader charges (36 atoms, 80 k-points): 17 s on 16 vCPUs (AMD EPYC)."]}}